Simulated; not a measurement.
{"formula": "Y3MgZn", "space_group": "Cmcm", "property": "relaxed structure and formation energy", "method": {"name": "r²SCAN", "program": "dft", "known_error": "On alloys and other crystals with few anions or none in our tests, it missed measured formation enthalpies by 0.05 eV per atom and volumes by 1.5% on average. Its competing phases and elements may have used any of our builds. Put on one zero, their energies agreed within 0.13 meV per atom in nine of ten, but about one magnetic run in fifty ended in another state."}, "notes": ["A learned potential took the relaxation's first steps, and DFT finished it. No distortion of lower symmetry was looked for, except any that an order of spins or orbitals brings, so the crystal may be unstable against one.", "The hull is built from a list of measured and predicted phases of these elements, in the same method. Most of those were relaxed by a learned potential and then loosely by DFT, which in a few left the potential's cell as it was.", "In our tests the cohesive energies of 22 transition metals missed by 0.4 eV per atom on average, and a compound carries its elements' errors in proportion.", "The states at the Fermi level are averaged over about 0.1 eV.", "A label such as Y1 counts that element's sites, in the structure's order.", "The formation energy is relative to hcp Y (ferromagnetic in r²SCAN, unlike the real metal; the moments lower that metal by about 40 meV per Y atom), hcp Mg and hcp Zn.", "Our list of phases has no other structure of this formula, so none was compared.", "r²SCAN can give a metal moments that are too large, or that the real one lacks, and can choose the wrong order."], "structure": {"cell": {"a": 5.164, "b": 20, "c": 5.186}, "sites": [["Y", "4c", 0, 0.0628, 0.25], ["Y", "4c", 0, 0.2493, 0.25], ["Y", "4c", 0, 0.4352, 0.25], ["Mg", "4c", 0, 0.8432, 0.25], ["Zn", "4c", 0, 0.6603, 0.25]], "relaxed_in": "r²SCAN", "before_relaxation": {"source": "a calculated one from the Alexandria database", "space_group": "Cmcm", "cell": {"a": 5.161, "b": 20.013, "c": 5.158}, "sites": [["Y", "4c", 0, 0.0627, 0.25], ["Y", "4c", 0, 0.2493, 0.25], ["Y", "4c", 0, 0.4345, 0.25], ["Mg", "4c", 0, 0.843, 0.25], ["Zn", "4c", 0, 0.6605, 0.25]]}}, "values": {"formation_energy_eV_per_atom": -0.155, "energy_above_hull_meV_per_atom": 54, "cohesive_energy_eV_per_atom": 3.26, "band_gap_eV": 0.0, "states_at_fermi_level_per_eV_per_atom": 0.96, "unenhanced_sommerfeld_coefficient_mJ_per_K2_per_mol_of_atoms": 2.27, "density_g_per_cm3": 4.42, "volume_Å3_per_atom": 26.78, "magnetic_order": "antiferromagnetic", "kind_of_order_is_decided_in_this_method": true, "net_moment_μB_per_formula_unit": 0.0, "dimensions_of_bonding": 3, "is_polar": false, "nearest_neighbours_Å": {"Y–Zn": 3.14, "Y–Mg": 3.17}, "neighbours": {"Y1": "2 Mg at 3.20 Å, 2 Zn at 3.24 Å and 9 Y at 3.61 to 3.73 Å", "Y2": "4 Zn (2 at 3.14 and 2 at 3.16 Å), 4 Mg (2 at 3.18 and 2 at 3.19 Å) and 6 Y (4 at 3.66, 1 at 3.72 and 1 at 3.73 Å)", "Y3": "2 Mg at 3.17 Å, 2 Zn at 3.22 Å and 9 Y at 3.63 to 3.72 Å", "Mg": "8 Y at 3.17 to 3.20 Å", "Zn": "8 Y at 3.14 to 3.24 Å"}, "shortest_distances_of_other_pairs_Å": {"Mg–Zn": 3.66}, "lowest_mixture_of_other_formulas": [{"formula": "Y2Zn", "space_group": "Pnma", "share_of_atoms": 0.6, "formation_energy_eV_per_atom": -0.273, "structure_is_from": "OQMD"}, {"formula": "YMg", "space_group": "Pm-3m", "share_of_atoms": 0.4, "formation_energy_eV_per_atom": -0.112, "structure_is_from": "the Materials Project"}], "energy_above_that_mixture_meV_per_atom": 54}, "run_times": {"relaxation_and_ground_state": ["The learned potential PET-MAD, first guess at the structure, which DFT may not use (10 atoms): 11 s on 4 vCPUs (AMD EPYC).", "r²SCAN single point, 8 runs (10 atoms): from 14 s (128 k-points, light settings) to 54 s (128 k-points, spin-polarised, light settings) on 4 vCPUs (AMD EPYC), summing to 4.7 min.", "r²SCAN single point, 19 runs (spin-polarised): from 7 s (10 atoms, 192 k-points, light settings) to 73 s (20 atoms, 80 k-points, light settings) on 16 vCPUs (AMD EPYC), summing to 12 min.", "r²SCAN relaxation, 5 runs (spin-polarised): from 34 s (10 atoms, 144 k-points, 5 steps) to 4.1 min (20 atoms, 192 k-points, 3 steps) on 16 vCPUs (AMD EPYC), summing to 9.2 min.", "r²SCAN single point with band energies (20 atoms, 192 k-points, bands at 137 k-points, spin-polarised): 91 s on 16 vCPUs (AMD EPYC).", "Together these used 6.3 vCPU-hours."]}}